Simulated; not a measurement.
{"formula": "Rb2TiW3O12", "space_group": "C2", "property": "orbital make-up of the electronic states", "method": {"name": "r²SCAN, with Löwdin's projections of the states", "program": "our DFT code", "known_error": "In our tests on 61 crystals, our DFT code and VASP agreed within 0.05 eV on a centre and 1 point on a share nine times in ten, but another choice of orbitals often changes a share by 10 to 60% of itself, and typically moves a centre by 0.1 eV, or by 0.3 for an early metal's d and 0.7 for a metal's p."}, "notes": ["Our DFT code projects the states on free atoms' orbitals, made orthogonal by Löwdin's method, and our own script averages over energy, so counts and shares are approximate.", "A shell's centre is the mean energy of the middle 80% of its filled states, over all its element's atoms, and its marks are the means around their 10% and 90% points. Its count includes its share of the bonds, so a formally empty shell has one too.", "What a shell has below the lowest energy that is counted, as in the 2s bands of N, O and F, is left out, so its count can be short.", "Energies are from the valence-band top, and states are counted down to −12 eV, or −17 for Rb 4p. A shell may have gaps between its marks, so its centre is a mean and needn't be a level. Weight in a distant band can pull a mark far out, and the centre too.", "The shares of the highest filled and the lowest empty state are means over any states that are degenerate with them. Those within 0.3 eV can differ, since a flatter band nearby can outweigh that state.", "The rest of the states lies in shells that aren't named, such as most elements' outer s, or in no orbital, as between the atoms. Most metals' empty p shells aren't projected on, so their neighbours' counts and shares take in part of that weight.", "These states are calculated without spin–orbit coupling, which would split Rb 4p and W 5d.", "The remaining notes are on the crystal's structure and ground state.", "In a wide-gap oxide of Ti, V, Nb, Ta, Mo or W, the gap in r²SCAN is typically 0 to 15% below the measured edge of absorption, by our tests."], "structure": {"cell": {"a": 12.264, "b": 7.412, "c": 7.173, "beta": 123.64}, "sites": [["Rb", "4c", 0.136, 0, 0.377], ["Ti", "2a", 0, 0.571, 0], ["W", "2b", 0, 0.5191, 0.5], ["W", "4c", 0.2494, 0.2737, 0.0203], ["O", "4c", 0.0594, 0.5628, 0.3144], ["O", "4c", 0.1267, 0.361, 0.6862], ["O", "4c", 0.1306, 0.732, 0.6847], ["O", "4c", 0.1266, 0.3779, 0.0569], ["O", "4c", 0.1283, 0.7478, 0.0595], ["O", "4c", 0.1822, 0.0505, 0.9402]], "relaxed_in": "r²SCAN", "starting_structure": "a calculated one from the Materials Project"}, "values": {"filled_shells": {"Rb 4p": {"electrons_per_atom": 6.0, "centre_eV": -8.89, "lower_mark_eV": -9.0, "upper_mark_eV": -8.8}, "Ti 3d": {"electrons_per_atom": 1.9, "centre_eV": -2.85, "lower_mark_eV": -4.9, "upper_mark_eV": -1.1}, "W 5d": {"electrons_per_atom": 3.1, "centre_eV": -4.1, "lower_mark_eV": -5.6, "upper_mark_eV": -2.1}, "O 2p": {"electrons_per_atom": 4.9, "centre_eV": -2.29, "lower_mark_eV": -4.9, "upper_mark_eV": -0.4}}, "shares_within_0.3_eV_of_the_valence_band_top_percent": {"O 2p": 97, "W 5d": 1, "the rest": 2}, "shares_within_0.3_eV_of_the_conduction_band_bottom_percent": {"W 5d": 60, "O 2p": 23, "Ti 3d": 12, "the rest": 4}, "shares_of_the_highest_filled_state_percent": {"O 2p": 99, "the rest": 1}, "shares_of_the_lowest_empty_state_percent": {"W 5d": 67, "O 2p": 24, "Ti 3d": 4, "the rest": 5}}, "ground_state": {"method": "r²SCAN", "program": "our DFT code", "energy_above_hull_meV_per_atom": 0, "magnetic_order": "none"}, "notes_on_the_results": {"notes": ["The highest energy at which Rb 4p holds most of the states is −8.77 eV, and the next band begins 2.55 eV above that."]}, "run_times": {"this_property": ["Our DFT code, r²SCAN single point with density of states (18 atoms, 5×5×5 k-mesh, 10×10×10 k-mesh for the density of states): 61 s on 16 vCPUs (AMD EPYC)."]}}